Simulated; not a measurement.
{"formula": "Zr6NiGa2", "space_group": "P-62m", "property": "Raman spectrum", "method": {"name": "harmonic modes at Γ, from force constants by displacements in r²SCAN", "program": "The DFT code, with our own scripts for the modes and their symmetries", "known_error": "In our tests on 8 metals, half of 23 measured Raman lines were met within 2.1%, but three were 13 to 15% off."}, "notes": ["The lines' areas aren't calculated.", "Scattering by magnons is left out.", "The k-points can move a metal's low modes far: in our tests a denser mesh raised one by half in one metal, and made a large imaginary one real in another."], "caution": "Some of these results are doubtful; see the notes after them.", "values": {"lines_allowed_by_symmetry": 10, "strongest_line_cm-1": null, "strongest_line_percent_of_area": null, "strongest_line_efficiency_1e-9_per_cm_per_sr": null, "total_efficiency_1e-9_per_cm_per_sr": null, "lines": [{"frequency_cm-1": 107, "symmetry": "E′", "kinetic_energy_and_motion": "Zr 64%, Ga 28%"}, {"frequency_cm-1": 114, "symmetry": "E″", "kinetic_energy_and_motion": "Zr 100%"}, {"frequency_cm-1": 119, "symmetry": "E′", "kinetic_energy_and_motion": "Zr 60%, Ga 23%, Ni 17%"}, {"frequency_cm-1": 134, "symmetry": "A1′", "kinetic_energy_and_motion": "Zr 100%"}, {"frequency_cm-1": 140, "symmetry": "E″", "kinetic_energy_and_motion": "Zr 100%"}, {"frequency_cm-1": 177, "symmetry": "E′", "kinetic_energy_and_motion": "Zr 88%"}, {"frequency_cm-1": 187, "symmetry": "E′", "kinetic_energy_and_motion": "Ni 38%, Ga 38%, Zr 24%"}, {"frequency_cm-1": 190, "symmetry": "A1′", "kinetic_energy_and_motion": "Zr 100%"}, {"frequency_cm-1": 198, "symmetry": "E′", "kinetic_energy_and_motion": "Zr 46%, Ni 28%, Ga 26%"}, {"frequency_cm-1": 219, "symmetry": "E′", "kinetic_energy_and_motion": "Ga 55%, Zr 45%"}], "optical_modes_by_where_symmetry_allows_them": {"Raman": "2A1′ + 2E″", "infrared": "3A2″", "Raman and infrared": "6E′", "neither Raman nor infrared": "A1″ + 2A2′"}}, "structure": {"cell": {"a": 7.816, "c": 3.393}, "sites": [["Zr", "3f", 0.4053, 0, 0], ["Zr", "3g", 0.7477, 0, 0.5], ["Ni", "1a", 0, 0, 0], ["Ga", "2d", "1/3", "2/3", 0.5]], "relaxed_in": "r²SCAN", "starting_structure": "a calculated one from the Materials Project"}, "ground_state": {"method": "r²SCAN", "program": "dft", "energy_above_hull_meV_per_atom": 10, "magnetic_order": "ferromagnetic", "kind_of_order_is_decided_in_this_method": false}, "notes_on_the_results": {"notes": ["In r²SCAN the crystal has no gap, so any laser would be in resonance.", "Its harmonic spectrum, by frozen waves, has a mode of 35i cm⁻¹ at A, so the crystal may distort at 0 K, and all of this is for the undistorted structure. r²SCAN can invent an imaginary mode in a magnetic metal: in our test it gave a stable ferromagnet (hcp Co) a large one, in two programs.", "The remaining notes are on the crystal's structure and ground state.", "The magnetic order is undecided, since the lowest states are too close to rank with confidence. DFT often gives a metal weak moments that the real one lacks, so this one's may not be real."]}, "run_times": {"this_property": ["r²SCAN finite-difference Γ-point phonons with their ground state (9 atoms, 735 k-points, spin-polarised): 10 min on 16 vCPUs (AMD EPYC)."]}}